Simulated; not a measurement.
{"formula": "La2YCo2B2N3", "space_group": "I4/mmm", "property": "relaxed structure and formation energy", "method": {"name": "r²SCAN", "program": "dft", "known_error": "On compounds other than oxides and halides in our tests, it missed measured formation enthalpies by 0.06 eV per atom and volumes by 1.6% on average. Its competing phases and elements may have used any of our builds. Put on one zero, their energies agreed within 0.13 meV per atom in nine of ten, but about one magnetic run in fifty ended in another state."}, "notes": ["A learned potential took the relaxation's first steps, and DFT finished it. No distortion of lower symmetry was looked for, except any that an order of spins or orbitals brings, so the crystal may be unstable against one.", "The hull is built from a list of measured and predicted phases of these elements, in the same method. Most of those were relaxed by a learned potential and then loosely by DFT, which in a few left the potential's cell as it was.", "In our tests the cohesive energies of 22 transition metals missed by 0.4 eV per atom on average, and a compound carries its elements' errors in proportion.", "The states at the Fermi level are averaged over about 0.1 eV.", "A label such as N1 counts that element's sites, in the structure's order.", "Our list of phases has no other structure of this formula, so none was compared.", "r²SCAN puts the magnetic metals Cr, Fe and Co too low in energy beside many of their compounds, so this crystal's energy above the hull may be too high."], "structure": {"cell": {"a": 3.671, "c": 19.58}, "sites": [["La", "4e", 0, 0, 0.3708], ["Y", "2a", 0, 0, 0], ["Co", "4d", 0, 0.5, 0.25], ["B", "4e", 0, 0, 0.1983], ["N", "2b", 0, 0, 0.5], ["N", "4e", 0, 0, 0.1216]], "relaxed_in": "r²SCAN", "before_relaxation": {"source": "a calculated one from the Open Quantum Materials Database", "space_group": "I4/mmm", "cell": {"a": 3.661, "c": 19.692}, "sites": [["La", "4e", 0, 0, 0.3715], ["Y", "2a", 0, 0, 0], ["Co", "4d", 0, 0.5, 0.25], ["B", "4e", 0, 0, 0.1971], ["N", "2b", 0, 0, 0.5], ["N", "4e", 0, 0, 0.1212]]}}, "values": {"formation_energy_eV_per_atom": -1.13, "energy_above_hull_meV_per_atom": 52, "cohesive_energy_eV_per_atom": 5.95, "band_gap_eV": 0.0, "states_at_fermi_level_per_eV_per_atom": 0.24, "unenhanced_sommerfeld_coefficient_mJ_per_K2_per_mol_of_atoms": 0.56, "density_g_per_cm3": 6.9, "volume_Å3_per_atom": 13.19, "magnetic_order": "none", "dimensions_of_bonding": 3, "is_polar": false, "nearest_neighbours_Å": {"B–N": 1.5, "Co–B": 2.1, "Y–N": 2.38, "La–N": 2.53}, "neighbours": {"La": "5 N (1 at 2.53 and 4 at 2.60 Å), 5 B (4 at 2.93 and 1 at 3.38 Å), 4 Co at 2.99 Å, 4 Y at 3.62 Å and 4 La at 3.67 Å", "Y": "6 N (2 at 2.38 and 4 at 2.60 Å), 8 La at 3.62 Å and 4 Y at 3.67 Å [YN₆ octahedron]", "Co": "4 B at 2.10 Å, 4 Co at 2.60 Å and 4 La at 2.99 Å [CoB₄ tetrahedron, angles 103 to 122°]", "B": "1 N at 1.50 Å and 4 Co at 2.10 Å", "N1": "2 La at 2.53 Å and 4 Y at 2.60 Å", "N2": "1 B at 1.50 Å, 1 Y at 2.38 Å and 4 La at 2.60 Å"}, "lowest_mixture_of_other_formulas": [{"formula": "La3B2N4", "space_group": "Immm", "share_of_atoms": 0.45, "formation_energy_eV_per_atom": -1.514, "structure_is_from": "the Materials Project"}, {"formula": "LaCo2B2", "space_group": "I4/mmm", "share_of_atoms": 0.25, "formation_energy_eV_per_atom": -0.437, "structure_is_from": "the Materials Project"}, {"formula": "YN", "space_group": "Fm-3m", "share_of_atoms": 0.2, "formation_energy_eV_per_atom": -1.959, "structure_is_from": "the Materials Project"}, {"formula": "Co", "share_of_atoms": 0.1}], "energy_above_that_mixture_meV_per_atom": 52}, "notes_on_the_results": {"notes": ["Through its 5 N, La shares edges with 4 La and 4 Y, and corners with 5 La (La–N–La 173 to 180°). Through its 6 N, Y shares edges with 8 La and 4 Y, and corners with 4 Y (Y–N–Y 180°). That count leaves out Co and B.", "The formation energy is relative to double hcp La, hcp Y (ferromagnetic in r²SCAN, unlike the real metal; the moments lower that metal by about 40 meV per Y atom), ferromagnetic fcc Co (lower in r²SCAN than its usual form), α-rhombohedral B and N₂ molecules.", "No lower state came from starting with parallel or opposed spins.", "It has no gap, as the valence and conduction bands overlap, by at least 0.64 eV."]}, "run_times": {"relaxation_and_ground_state": ["The learned potential PET-OMat, first guess at the structure, which DFT may not use (10 atoms): 10 s on 4 vCPUs (Intel Xeon).", "r²SCAN single point, 11 runs (10 atoms): from 7 s (324 k-points, light settings) to 51 s (288 k-points, spin-polarised, light settings) on 4 vCPUs, summing to 3.4 min.", "r²SCAN single point, 6 runs (20 atoms, spin-polarised, light settings): from 12 s (144 k-points) to 22 s (196 k-points) on 16 vCPUs (AMD EPYC), summing to 1.7 min.", "r²SCAN relaxation (10 atoms, 288 k-points, 5 steps): 14 s on 4 vCPUs (Intel Xeon).", "r²SCAN relaxation (10 atoms, 675 k-points, 5 steps): 11 s on 16 vCPUs (AMD EPYC).", "r²SCAN single point with band energies, 2 runs (10 atoms, 324 k-points): 7 s (bands at 157 k-points) and 17 s (bands at 528 k-points) on 16 vCPUs (AMD EPYC).", "r²SCAN single point with band energies, 2 runs (10 atoms, 324 k-points): 10 s (bands at 28 k-points) and 12 s (bands at 17 k-points) on 4 vCPUs (AMD EPYC).", "Together these used 53 vCPU-minutes."]}}